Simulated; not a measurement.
{"formula": "PaHS2", "space_group": "R3m", "property": "spin–orbit splittings at the band edges", "method": {"name": "r²SCAN with spin–orbit coupling", "program": "dft", "known_error": "In our tests on 11 semiconductors with no atom heavier than tellurium, r²SCAN's split-off energies were typically 5% under the measured ones (in Carrier and Wei, arXiv:cond-mat/0403409), while its gaps are usually too narrow, and its spin splittings have had only one test against measurement (Sakano et al., arXiv:1205.3005)."}, "notes": ["The bands, and so the gap, were made self-consistent with spin–orbit coupling, with no atom moved.", "Coordinates of k are in the reciprocal axes of the conventional cell.", "The remaining notes are on the crystal's structure and ground state.", "Few compounds of Pa have been made, so a missing competing phase is likelier than usual.", "The gap in r²SCAN+rVV10 is typically 20 to 30% too narrow, by our tests.", "With spin–orbit coupling a gap in r²SCAN+rVV10 is usually too narrow, so it needn't be nearer the real one than the gap without."], "values": {"r²SCAN_gap_without_the_coupling_eV": 1.62, "r²SCAN_gap_with_the_coupling_eV": 1.49, "valence_top_at": "near k = (0.06, 0.08, 0.01)", "conduction_bottom_at": "near k = (0.33, 0.33, 0.5)", "valence_spin_splitting_meV": 4, "conduction_spin_splitting_meV": 120}, "structure": {"cell": {"a": 3.797, "c": 18.799}, "sites": [["Pa", "3a", 0, 0, 0], ["H", "3a", 0, 0, 0.3334], ["S", "3a", 0, 0, 0.5797], ["S", "3a", 0, 0, 0.7537]], "relaxed_in": "r²SCAN+rVV10", "starting_structure": "a calculated one from the Alexandria database"}, "ground_state": {"method": "r²SCAN+rVV10", "program": "dft", "energy_above_hull_meV_per_atom": 11, "magnetic_order": "none"}, "notes_on_the_results": {"notes": ["Without the coupling, neither edge is a threefold level that lies clear of the other bands, so no split-off energy is given.", "Spins at the valence edge: the band's two branches lie 4.0 meV apart. The edge is a valley away from the k-points at which time reversal makes them meet, so it has no linear coefficient.", "Spins at the conduction edge: the band's two branches lie 120 meV apart, with their spins roughly along [1 0 3]. The edge is a valley away from the k-points at which time reversal makes them meet, so it has no linear coefficient. Of such points the band comes nearest to the edge at the zone-boundary point k = (0, 0.5, 1), 156 meV higher, near which its branches part by 2αk, with α of 0.21 eV Å along [1 0 0] and next to nothing across it."]}, "run_times": {"this_property": ["r²SCAN single point, 2 runs (4 atoms): 4 s (108 k-points) and 8 s (500 k-points) on 4 vCPUs (AMD EPYC).", "r²SCAN single point with band energies, 3 runs (4 atoms, 108 k-points): from 4 s (bands at 8 k-points) to 7 s (bands at 100 k-points) on 4 vCPUs (Intel Xeon), summing to 17 s.", "r²SCAN+SOC single point with band energies (4 atoms, 108 k-points, with a search for the band edges over many further k-points): 11 s on 4 vCPUs (Intel Xeon).", "Together these used 2.7 vCPU-minutes."]}}